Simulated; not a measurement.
{"title": "On ZnF₂(110) with one added ZnF₂ unit, one Zn atom takes 2 Cl in exchange for the surface's halide", "sort": "ligand exchange", "process": "A model of a step in thermal atomic layer etching. Materials and reagents are varied systematically, so this pair needn't be a known or workable etch.", "surface": "ZnF₂(110) with one added ZnF₂ unit. The reacting atom is the added Zn. It starts with 5 F as neighbours, of which no F is terminal.", "notation": "Each energy is that of its equation's right side less the left, so it's negative where energy is released. What isn't in square brackets is a gas.", "series": [{"series": "On fluorides and fluorinated surfaces, a metal atom takes 2 Cl in exchange for the surface's halide", "what_changes": "the surface", "here": "ZnF₂(110) with one added ZnF₂ unit"}, {"series": "On surfaces of ZnF₂, a metal atom takes 2 Cl in exchange for the surface's halide", "what_changes": "the face or the site", "here": "ZnF₂(110) with one added ZnF₂ unit"}, {"series": "On ZnF₂(110) with one added ZnF₂ unit, one Zn atom takes 2 of an anionic ligand in exchange for the surface's halide", "what_changes": "the ligand", "here": "Cl"}, {"series": "On ZnF₂(110) with one added ZnF₂ unit, one Zn atom takes one Cl after another", "what_changes": "their number", "here": 2}, {"series": "On fluorides and fluorinated surfaces, a metal atom takes as many Cl as its valence", "what_changes": "the surface", "here": "ZnF₂(110) with one added ZnF₂ unit"}], "method": {"slab": "The slab was cut from the crystal, at r²SCAN+rVV10's lattice, as a stoichiometric and nonpolar one whose ending the learned potential PET-MAD chose. Both its sides were relaxed in r²SCAN+rVV10 before its lowest atoms were held. One formula unit was then put on top, in the lowest place that the potential found, as a model of a rough surface. For this record DFT relaxed all but the 40 held atoms of the slab's 147 (Zn₄₉F₉₈), in a periodic cell of 13.24 by 14.13 Å at 62° (1.65 nm²) that is 30 Å high.", "dft": "Plane-wave PAW DFT in our DFT code, with a cutoff of 570 eV (around which the plane waves fade out), the Γ point alone, Gaussian smearing of 0.02 eV and a dipole correction. Each gas is one molecule in a box, at the same cutoff. Structures were converged on r²SCAN+rVV10's own forces, to 0.03 eV/Å unless a doubt says otherwise, by our optimiser, in which a learned potential only chooses the next point. Each energy is then a single point with a search for lower electronic states, magnetic ones included. The values in HSE06-D3(BJ), rev-vdW-DF2, RPBE and ωB97M-V are such single points on r²SCAN+rVV10's structures, and not those methods' own minima or saddles. RPBE has no dispersion term, so can put a state that dispersion binds, as it does a large adsorbed molecule, far too high.", "search": "Each changed surface was searched with the potential PET-MAD-S 1.6, learned from r²SCAN without spin, with D3(BJ) added, in 144 to 480 relaxations from random starts, short hot dynamics, ligands placed anew and hops of anions. Only forms in which every ligand is whole and bonded to the reacting atom, and no other metal atom has moved by over 1.6 Å, were counted. Those counts include a deeper search, from new starts and with more moves of anions, for the surface with 2 Cl on its Zn atom and 2 F fewer and the surface without its Zn atom and 2 F. The vacancy was also searched without the limit on moves, which gained 0.1 eV at most. Molecules' shapes and spins were searched with the learned potential OrbMol-v2. DFT relaxed the lowest one or few of each, and its own lowest is given. A lower form may exist.", "crystal": "The bulk crystal is ZnF₂ in the space group P4_2/mnm, relaxed in r²SCAN+rVV10, with a 5×5×7 mesh of k-points."}, "known_errors": ["This sort missed our check against the temperatures at which chlorosilanes and TiCl₄ begin to etch fluoride powders, which tests only an order. Over 17 cases, the energy of an atom's whole removal from one flat face in r²SCAN+rVV10 put 28 of 38 like pairs (74%) in the measured order, where the mark was 75% and chance gives 50%. Those cases rest on seven slabs, and no other ligand or sort of surface was tested.", "A search with twice the effort and another seed led DFT to a form of one of the changed surfaces over 0.1 eV lower in 11 of 46 repeated cases (by up to 1.33 eV). Those repeats were made without any deeper search. On halides, slabs with 1.5 to 2.1 times the atoms changed 12 cases' energies by 0.076 eV on average (2.1% of their mean size), and by at most 0.22. VASP, on the same structures and where it found the same total moments, changed 26 cases' energies by 0.035 eV on average (1.3% of their mean size), and by at most 0.18. A finer k-mesh changed 24 cases' energies by 0.007 eV on average (0.2% of their mean size), and by at most 0.08.", "With two or more ligands on the atom, one search alone can miss a far lower form. ", "Molecules and crystals passed our check of the changes between like cases, against measured or tabulated enthalpies, which include the vibrations that these energies lack. r²SCAN+rVV10's mean errors, with their shares of the enthalpies' mean size, were 0.17 eV (5%) for 19 sublimations of halides, 0.10 eV (9%) for 13 gaseous dimers and adducts, 0.31 eV (33%) for 9 gas reactions that each exchange two to four F for Cl (half of it from InF₃ alone) and 0.33 eV (35%) for 4 reactions that form gaseous acetylacetonates. In the first two groups its values mostly lie above the enthalpies. On r²SCAN+rVV10's structures the four shares were 4, 8, 50 and 52% in HSE06-D3(BJ); 11, 10, 39 and 46% in rev-vdW-DF2; 43, 42, 41 and 53% in RPBE; 4, 5, 35 and 24% in ωB97M-V.", "Energies are electronic ones, extrapolated to no smearing, with no zero-point, thermal or entropy terms and no spin–orbit coupling. They hold for this slab and coverage, and the slab's size wasn't varied for this case.", "These are differences between minima. No barrier was calculated, nor any decomposition of the ligands, and each gas is the one written molecule, though some would condense or form larger ones."], "values": [{"quantity": "energy to take up the last ligand from its acid", "definition": "[the surface with 1 Cl on its Zn atom and 1 F fewer] + HCl → [the surface with 2 Cl on its Zn atom and 2 F fewer] + HF", "eV": {"r²SCAN+rVV10": -0.32, "HSE06-D3(BJ)": -0.45, "rev-vdW-DF2": -0.34, "RPBE": -0.22, "ωB97M-V": -0.34}, "agreement": "The 4 methods with dispersion agree on the sign, and span 0.13 eV, or 41% of r²SCAN+rVV10's value. RPBE, without dispersion, has the same sign as r²SCAN+rVV10."}, {"quantity": "energy for the atom to leave with its ligands", "definition": "[the surface with 2 Cl on its Zn atom and 2 F fewer] → [the surface without its Zn atom and 2 F] + ZnCl₂", "eV": {"r²SCAN+rVV10": 1.98, "HSE06-D3(BJ)": 1.68, "rev-vdW-DF2": 1.35, "RPBE": 0.06, "ωB97M-V": 1.82}, "agreement": "The 4 methods with dispersion agree on the sign, and span 0.63 eV, or 32% of r²SCAN+rVV10's value. RPBE, without dispersion, has the same sign as r²SCAN+rVV10."}, {"quantity": "energy for the atom to leave as its plain halide", "definition": "[the starting surface] → [the surface without its Zn atom and 2 F] + ZnF₂", "eV": {"r²SCAN+rVV10": 2.56, "HSE06-D3(BJ)": 2.16, "rev-vdW-DF2": 1.79, "RPBE": 0.72, "ωB97M-V": 2.41}, "agreement": "The 4 methods with dispersion agree on the sign, and span 0.77 eV, or 30% of r²SCAN+rVV10's value. RPBE, without dispersion, has the same sign as r²SCAN+rVV10."}, {"quantity": "energy of the whole removal from this site", "definition": "[the starting surface] + 2 HCl → [the surface without its Zn atom and 2 F] + ZnCl₂ + 2 HF", "eV": {"r²SCAN+rVV10": 1.25, "HSE06-D3(BJ)": 0.7, "rev-vdW-DF2": 0.57, "RPBE": -0.5, "ωB97M-V": 1.05}, "agreement": "The 4 methods with dispersion agree on the sign, and span 0.68 eV, or 54% of r²SCAN+rVV10's value. RPBE, without dispersion, has the opposite sign to r²SCAN+rVV10."}, {"quantity": "energy of the whole removal from the bulk crystal", "definition": "[one Zn atom's share of the bulk crystal] + 2 HCl → ZnCl₂ + 2 HF", "eV": {"r²SCAN+rVV10": 1.54, "HSE06-D3(BJ)": 1.13, "rev-vdW-DF2": 0.96, "RPBE": 0.05, "ωB97M-V": 1.37}, "agreement": "The 4 methods with dispersion agree on the sign, and span 0.58 eV, or 38% of r²SCAN+rVV10's value. RPBE, without dispersion, has the same sign as r²SCAN+rVV10."}, {"quantity": "energy to take up the last ligand from another reagent", "definition": "[the surface with 1 Cl on its Zn atom and 1 F fewer] + SiCl₄ → [the surface with 2 Cl on its Zn atom and 2 F fewer] + SiFCl₃", "eV": {"r²SCAN+rVV10": -0.86, "HSE06-D3(BJ)": -0.88, "rev-vdW-DF2": -0.82, "RPBE": -0.68, "ωB97M-V": -0.86}, "agreement": "The 4 methods with dispersion agree on the sign, and span 0.06 eV, or 7% of r²SCAN+rVV10's value. RPBE, without dispersion, has the same sign as r²SCAN+rVV10."}, {"quantity": "energy of the whole removal from this site by that reagent", "definition": "[the starting surface] + 2 SiCl₄ → [the surface without its Zn atom and 2 F] + ZnCl₂ + 2 SiFCl₃", "eV": {"r²SCAN+rVV10": 0.16, "HSE06-D3(BJ)": -0.16, "rev-vdW-DF2": -0.38, "RPBE": -1.42, "ωB97M-V": 0.01}, "agreement": "The 4 methods with dispersion disagree on the sign, and span 0.54 eV, at least twice the size of r²SCAN+rVV10's value. RPBE, without dispersion, has the opposite sign to r²SCAN+rVV10."}], "states": {"about": "All of these are r²SCAN+rVV10's, unless a key names another method. An atom's number is its place in the cell, and a bonded neighbour is any atom within about 1.3 times the sum of the covalent radii. A slab's gap and edges are those of the whole thin slab at its k-points, surface states and underside included, so they aren't the material's own. Where a molecule has no bound empty level, its LUMO is a state of its box. The dipole is the whole cell's, and is positive where its positive end is on top. Numbers differ from state to state. Positions are those of the reacting atom, its ligands and their bonded neighbours, or of the atoms around a vacancy, with the vacuum along +z.", "each": [{"state": "the starting surface", "formula": "Zn₄₉F₉₈", "bonded_neighbours_Å": {"Zn145": "F146 1.90, F147 1.90, F131 2.05, F130 2.05, F100 2.15"}, "bonds_that_tie_it_to_the_surface_Å": {"Zn145": [1.9, 1.9, 2.05, 2.05, 2.15]}, "bader_charges_e": {"Zn145": 1.5}, "gap_eV": {"r²SCAN+rVV10": 3.8, "HSE06-D3(BJ)": 5.57}, "band_edges_from_the_vacuum_eV": {"r²SCAN+rVV10": {"highest_filled": -8.2, "lowest_empty": -4.39}, "HSE06-D3(BJ)": {"highest_filled": -9.48, "lowest_empty": -3.92}}, "dipole_e_Å": 0.12, "positions_Å": "F100 11.35 7.80 13.61; F130 13.14 6.45 15.10; F131 13.14 9.15 15.11; Zn145 11.72 7.80 15.73; F146 10.47 6.38 15.80; F147 10.47 9.23 15.80"}, {"state": "the surface with 1 Cl on its Zn atom and 1 F fewer", "formula": "Zn₄₉ClF₉₇", "other_starts_relaxed_by_dft_lie_higher_by_eV": [0.11, 0.11, 0.44], "bonded_neighbours_Å": {"Zn145": "F146 1.92, F130 2.02, F131 2.13, F100 2.16, Cl147 2.23"}, "bonds_that_tie_it_to_the_surface_Å": {"Zn145": [1.92, 2.02, 2.13, 2.16]}, "ligands'_bonds_to_metal_atoms_Å": ["Cl: Cl147–Zn44 2.35, Cl147–Zn145 2.23"], "rise_from_its_starting_place_Å": 0.06, "bader_charges_e": {"Zn145": 1.41, "Cl147": -0.57}, "gap_eV": {"r²SCAN+rVV10": 3.81, "HSE06-D3(BJ)": 5.18}, "dipole_e_Å": 0.11}, {"state": "the surface with 2 Cl on its Zn atom and 2 F fewer", "formula": "Zn₄₉Cl₂F₉₆", "other_starts_relaxed_by_dft_lie_higher_by_eV": [0.02, 0.11, 0.32], "bonded_neighbours_Å": {"Zn145": "F130 2.08, F131 2.08, F100 2.15, Cl146 2.27, Cl147 2.27"}, "bonds_that_tie_it_to_the_surface_Å": {"Zn145": [2.08, 2.08, 2.15]}, "ligands'_bonds_to_metal_atoms_Å": ["Cl: Cl146–Zn44 2.33, Cl146–Zn145 2.27", "Cl: Cl147–Zn43 2.33, Cl147–Zn145 2.27"], "rise_from_its_starting_place_Å": 0.12, "bader_charges_e": {"Zn145": 1.33, "Cl146": -0.58, "Cl147": -0.58, "sum over the ligands": -1.16}, "gap_eV": {"r²SCAN+rVV10": 3.72, "HSE06-D3(BJ)": 4.86}, "band_edges_from_the_vacuum_eV": {"r²SCAN+rVV10": {"highest_filled": -8.12, "lowest_empty": -4.41}, "HSE06-D3(BJ)": {"highest_filled": -8.78, "lowest_empty": -3.93}}, "dipole_e_Å": 0.1, "positions_Å": "Zn43 9.91 6.18 13.98; Zn44 9.91 9.43 13.98; F100 11.32 7.80 13.74; F130 13.16 6.46 15.11; F131 13.16 9.15 15.11; Zn145 11.75 7.80 15.84; Cl146 10.35 9.54 16.26; Cl147 10.35 6.07 16.26"}, {"state": "HCl", "formula": "HCl", "bonded_neighbours_Å": {"H1": "Cl2 1.28"}, "bader_charges_e": {"H1": 0.29, "Cl2": -0.29}}, {"state": "HF", "formula": "HF", "bonded_neighbours_Å": {"H1": "F2 0.92"}, "bader_charges_e": {"H1": 0.72, "F2": -0.72}}, {"state": "the surface without its Zn atom and 2 F", "formula": "Zn₄₈F₉₆", "bonded_neighbours_Å": {"F100": "Zn43 2.00, Zn44 2.00, Zn24 2.08", "F130": "Zn24 1.93, Zn22 1.93", "F131": "Zn24 1.93, Zn26 1.93", "Zn43": "F87 1.96, F100 2.00, F97 2.00, F120 2.00, F123 2.00", "Zn44": "F91 1.96, F103 2.00, F100 2.00, F123 2.00, F126 2.00"}, "gap_eV": {"r²SCAN+rVV10": 3.8, "HSE06-D3(BJ)": 5.56}, "dipole_e_Å": -0.01, "positions_Å": "Zn43 9.97 6.24 13.81; Zn44 9.97 9.36 13.81; F100 11.21 7.80 13.89; F130 13.21 6.24 15.13; F131 13.22 9.36 15.13"}, {"state": "ZnCl₂", "formula": "ZnCl₂", "bonded_neighbours_Å": {"Zn1": "Cl3 2.05, Cl2 2.05"}, "bader_charges_e": {"Zn1": 1.09, "Cl2": -0.55, "Cl3": -0.55}, "homo_lumo_gap_eV": {"r²SCAN+rVV10": 5.9, "HSE06-D3(BJ)": 6.79}, "positions_Å": "Zn1 8.00 8.00 8.00; Cl2 9.57 6.68 8.10; Cl3 6.44 9.32 7.91"}, {"state": "ZnF₂", "formula": "ZnF₂", "bonded_neighbours_Å": {"Zn1": "F3 1.71, F2 1.71"}, "bader_charges_e": {"Zn1": 1.36, "F3": -0.68}}, {"state": "SiCl₄", "formula": "SiCl₄", "bonded_neighbours_Å": {"Si1": "Cl3 2.02, Cl2 2.02, Cl5 2.02, Cl4 2.02"}, "bader_charges_e": {"Si1": 3.03, "Cl5": -0.76}}, {"state": "SiFCl₃", "formula": "SiCl₃F", "bonded_neighbours_Å": {"Si1": "F2 1.57, Cl3 2.01, Cl4 2.01, Cl5 2.01"}, "bader_charges_e": {"Si1": 3.14, "F2": -0.86, "Cl5": -0.76}}]}, "run_times": ["r²SCAN+rVV10 relaxation in our DFT code, with the learned potential PET-MAD choosing the steps, 11 runs (144 to 147 atoms): 62 to 143 s each on 16 vCPUs (AMD EPYC, Intel Xeon).", "r²SCAN+rVV10 single point in our DFT code, with a search for lower electronic states, 11 runs (144 to 147 atoms): 62 to 352 s each on 16 vCPUs (AMD EPYC, Intel Xeon).", "search for low forms with the learned potential PET-MAD and D3(BJ), 8 runs (144 to 147 atoms): 1,471 to 5,389 s each on 16 vCPUs (AMD EPYC, Intel Xeon).", "rev-vdW-DF2 single point in our DFT code, with a search for lower electronic states, 5 runs (144 to 147 atoms): 82 to 203 s each on 16 vCPUs (Intel Xeon).", "RPBE single point in our DFT code, with a search for lower electronic states, 5 runs (144 to 147 atoms): 43 to 118 s each on 16 vCPUs (AMD EPYC, Intel Xeon).", "HSE06-D3(BJ) single point in our DFT code, with a search for lower electronic states, 5 runs (144 to 147 atoms): 328 to 1,130 s each on 16 vCPUs (AMD EPYC, Intel Xeon).", "ωB97M-V single point in our DFT code, with a search for lower electronic states, 5 runs (144 to 147 atoms): 1,286 to 2,046 s each on 16 vCPUs (AMD EPYC, Intel Xeon).", "search for a molecule's low forms with the learned potential OrbMol-v2, 6 runs (2 to 5 atoms): 9 to 18 s each on 8 vCPUs (AMD EPYC).", "r²SCAN+rVV10 relaxation of a molecule in our DFT code, with the learned potential OrbMol-v2 choosing the steps, 6 runs (2 to 5 atoms): 12 to 17 s each on 16 vCPUs (AMD EPYC).", "r²SCAN+rVV10 single point of a molecule in our DFT code, with a search for lower electronic states, 6 runs (2 to 5 atoms): 30 to 41 s each on 8 vCPUs (AMD EPYC).", "rev-vdW-DF2 single point of a molecule in our DFT code, with a search for lower electronic states, 6 runs (2 to 5 atoms): 16 to 26 s each on 8 vCPUs (AMD EPYC).", "RPBE single point of a molecule in our DFT code, with a search for lower electronic states, 6 runs (2 to 5 atoms): 9 to 12 s each on 8 vCPUs (AMD EPYC).", "HSE06-D3(BJ) single point of a molecule in our DFT code, with a search for lower electronic states, 6 runs (2 to 5 atoms): 17 to 28 s each on 8 vCPUs (AMD EPYC).", "ωB97M-V single point of a molecule in our DFT code, with a search for lower electronic states, 6 runs (2 to 5 atoms): 60 to 99 s each on 8 vCPUs (AMD EPYC).", "r²SCAN+rVV10 single point of the bulk crystal in our DFT code, with a search for lower electronic states (6 atoms): 3 s on 16 vCPUs (AMD EPYC).", "rev-vdW-DF2 single point of the bulk crystal in our DFT code, with a search for lower electronic states (6 atoms): 4 s on 16 vCPUs (AMD EPYC).", "RPBE single point of the bulk crystal in our DFT code, with a search for lower electronic states (6 atoms): 3 s on 16 vCPUs (AMD EPYC).", "HSE06-D3(BJ) single point of the bulk crystal in our DFT code, with a search for lower electronic states (6 atoms): 47 s on 16 vCPUs (AMD EPYC).", "ωB97M-V single point of the bulk crystal in our DFT code, with a search for lower electronic states (6 atoms): 15 s on one H200."]}